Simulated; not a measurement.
{"material": "amorphous SiO₂/largely crystalline HfO₂ with an oxide layer of 50% Ge and 50% Mo", "family": "dipole layers between amorphous silica and largely crystalline hafnia", "design": {"dopant": "Mo", "codopant": "Ge", "share": 50}, "added_cations_1e14_per_cm2": {"Ge": 3.63, "Mo": 3.63}, "method": "Learned potentials made this structure. NEP89 quenched the two films, and PET-MAD relaxed them, and then, with every mass set to 25 u, melted the middle of the stack at 5000 K, held it at 3200 K for 4.5 ps, cooled it to 1400 K in 9 ps and then to 100 K, and relaxed it. r²SCAN at 500 eV (PAW, Γ point, dipole correction) then relaxed it for up to 12 steps, towards 0.12 eV/Å. Atoms tagged 0 stayed where the potentials put them, and those tagged 2 moved as one body. The undoped stacks' and crystalline oxides' values were calculated beforehand in the DFT code, with the same PAW files. A threshold shift is the vacuum step of a blank, which is the same stack with a layer of HfO₂, less this stack's.", "check_against_measurements": "This method missed its check: for six elements, differences between mean shifts were 0.32 V off, where 0.25 was allowed and predicting no change gives 0.44. That supports a large change's direction, and not its size. The other quantities are unchecked. No measured shift was compared for Ge. No measured shift was compared for Mo.", "limits": "There is no silicon channel, gate metal or fixed charge, and the layer was put at the interface by hand. The potentials have no explicit long-range electrostatics. PET-MAD's energies favour large dipoles more than r²SCAN's do, so it probably exaggerates differences between layers. The slab's free faces can set its gap. The melt's height is fixed by an assumed volume for each oxide, which the added thickness mostly repeats.", "note": "This is one small glass. Its step scatters from glass to glass by 0.6 to 1.2 V, depending on the layer, so only the mean of many is a prediction. A state's shares are as the DFT code divides it among the atoms, and another division would give other shares.", "zero_of_the_shifts": "The blank only adds HfO₂ to HfO₂, which should shift nothing, yet its vacuum step lies 0.26 ± 0.05 V from that of the stack with no layer, for an unknown cause. So the zero of these shifts is unsure by about that much, and those from the blank were mostly more negative than the measured ones.", "threshold_shift_of_all_cells_V": {"mean": -0.362, "standard_error": 0.067, "cells": 127, "mean_from_the_stack_with_no_layer": -0.097}, "r2SCAN": {"vacuum_step_hafnia_less_silica_eV": -0.932, "slab_gap_eV": 3.022, "highest_filled_state_shares": {"Si": 0.0, "O": 0.95, "Hf": 0.05, "Ge": 0.0, "Mo": 0.0}, "lowest_empty_state_shares": {"Si": 0.0, "O": 0.4, "Hf": 0.05, "Ge": 0.01, "Mo": 0.54}, "threshold_shift_V": -0.596, "largest_force_left_eV_per_angstrom": 0.093, "dopants": {"Ge": {"effective_coordination_number": 4.7, "oxygen_bond_angstrom": 1.795, "share_of_its_oxygens_on_Si": 0.18, "share_of_its_oxygens_on_Hf": 0.65}, "Mo": {"effective_coordination_number": 3.99, "oxygen_bond_angstrom": 1.781, "share_of_its_oxygens_on_Si": 0.18, "share_of_its_oxygens_on_Hf": 0.47}}, "Si_O_Si_bridges": 45, "oxygens_on_one_Si": 6, "O_O_bonds": 0}, "structure_from_the_learned_potentials": {"cell_angstrom": [10.5, 10.5, 30.0], "elements": "Si O O O O O O O O O Si O Si O O Si Si Si O O O O Si O O O O O Si O O Si O O O Si Si O O O O O O O O Si O Si O O Si Si Si O Si Si Si Si O O Si O O Si O O O Si O O Si O O O Hf Hf Hf O O Hf Hf O O O O Hf O O O Hf O O Hf O O O Hf O O Hf Hf Hf O Hf O O O O Hf O Hf O O O Hf Hf O O O O Hf O Hf O Hf O O O O Hf O O O O O O O Hf O O O O Hf Hf O O O O O O O O O O O O O O Ge O O Ge Mo Ge Mo Ge Mo O Mo O O O", "tags": "1011111110001011000010010010010011111100010010001011111110001100110001112112111111112222111212121212212112212222211121222121221212221121112112221111111111111111111111111111", "positions_angstrom": [[6.674, 4.136, 11.378], [1.604, 3.578, 8.615], [9.059, 1.724, 9.375], [10.461, 3.485, 10.675], [7.19, 5.552, 12.053], [8.086, 9.866, 10.012], [6.526, 0.385, 12.058], [5.811, 4.612, 10.104], [5.533, 9.17, 10.421], [5.848, 6.997, 8.978], [1.526, 3.075, 7.082], [8.261, 9.441, 5.351], [9.278, 2.425, 10.786], [1.726, 1.472, 7.017], [9.656, 6.664, 11.88], [0.35, 7.711, 11.566], [8.939, 3.014, 5.997], [4.393, 4.19, 7.024], [9.164, 0.213, 7.474], [5.529, 4.785, 5.966], [4.567, 1.056, 10.476], [5.599, 0.946, 6.179], [9.341, 0.075, 5.856], [10.285, 9.116, 12.165], [7.541, 5.536, 7.535], [2.897, 3.779, 6.418], [5.746, 3.006, 12.09], [0.413, 10.182, 5.594], [8.28, 0.438, 8.794], [1.781, 7.246, 12.191], [4.138, 5.215, 8.257], [7.196, 8.347, 5.983], [1.879, 5.156, 10.684], [7.43, 8.212, 11.907], [0.627, 0.068, 10.119], [0.234, 0.095, 11.707], [1.444, 9.328, 9.446], [4.982, 6.551, 14.731], [1.435, 9.415, 7.834], [3.192, 10.084, 5.946], [8.231, 4.339, 5.294], [9.634, 1.276, 11.898], [5.116, 2.912, 7.72], [6.744, 0.899, 8.509], [8.246, 6.724, 9.819], [7.1, 5.345, 5.976], [7.702, 2.66, 7.021], [7.386, 6.855, 8.479], [2.94, 9.422, 10.063], [7.171, 6.848, 5.295], [1.484, 3.673, 10.238], [4.906, 5.828, 9.528], [5.264, 1.458, 11.912], [7.998, 3.298, 11.111], [4.384, 10.089, 9.775], [8.095, 6.782, 11.448], [6.92, 9.559, 11.143], [1.708, 10.411, 6.578], [7.702, 8.119, 7.512], [9.097, 1.572, 5.205], [3.942, 5.334, 14.428], [3.426, 5.355, 12.9], [4.488, 10.1, 8.175], [6.295, 1.896, 7.318], [0.7, 7.98, 9.975], [4.267, 2.302, 18.028], [5.653, 8.899, 6.001], [4.717, 10.113, 6.566], [10.487, 3.394, 6.508], [2.377, 2.672, 11.173], [2.773, 6.096, 11.624], [3.989, 6.535, 10.653], [4.753, 5.938, 24.795], [1.217, 5.988, 21.12], [8.095, 8.466, 17.344], [6.192, 9.441, 23.268], [7.602, 0.878, 20.094], [6.832, 2.44, 18.719], [3.635, 6.259, 20.282], [7.878, 1.968, 16.978], [2.36, 7.804, 20.727], [1.348, 4.265, 19.232], [7.389, 9.468, 20.872], [6.388, 5.844, 21.218], [2.311, 5.94, 24.743], [0.941, 2.44, 23.263], [10.004, 9.439, 24.794], [5.077, 0.69, 22.977], [9.34, 4.221, 19.109], [5.012, 9.41, 18.993], [1.242, 9.476, 21.196], [10.326, 7.69, 22.98], [0.034, 2.523, 19.369], [5.078, 7.688, 22.981], [5.883, 7.554, 19.444], [10.327, 4.19, 22.979], [1.178, 9.494, 17.856], [2.311, 2.44, 24.736], [7.167, 6.701, 16.685], [8.858, 4.188, 24.372], [6.195, 2.439, 23.273], [7.935, 4.129, 20.616], [10.004, 5.939, 24.794], [7.673, 7.508, 20.636], [5.214, 4.514, 17.026], [5.077, 4.188, 22.98], [2.353, 0.687, 22.781], [1.273, 0.27, 16.124], [0.942, 5.94, 23.268], [2.311, 9.443, 24.741], [3.605, 4.187, 24.369], [7.562, 2.442, 24.75], [7.605, 4.185, 22.788], [6.047, 1.706, 16.0], [2.647, 4.143, 20.678], [10.44, 5.953, 19.419], [7.605, 0.695, 22.788], [1.028, 0.699, 19.106], [7.604, 7.689, 22.787], [4.752, 9.438, 24.792], [3.605, 0.688, 24.366], [3.865, 9.203, 20.769], [6.192, 5.938, 23.27], [9.862, 9.17, 17.105], [3.606, 7.688, 24.37], [7.562, 9.443, 24.741], [0.153, 6.846, 14.655], [2.355, 4.191, 22.782], [5.491, 0.646, 19.853], [8.856, 7.689, 24.37], [10.006, 2.438, 24.792], [10.326, 0.689, 22.976], [7.051, 9.918, 18.23], [8.965, 2.33, 20.768], [4.753, 2.437, 24.795], [3.597, 2.235, 20.608], [9.027, 1.271, 18.483], [2.492, 0.476, 20.544], [7.562, 5.94, 24.743], [6.4, 2.612, 21.086], [8.837, 7.47, 18.998], [2.354, 7.689, 22.786], [0.942, 9.44, 23.267], [8.858, 0.689, 24.371], [9.465, 1.658, 15.542], [6.865, 5.175, 18.996], [0.753, 2.823, 17.099], [4.067, 1.375, 13.033], [7.96, 3.871, 16.584], [4.58, 4.198, 19.762], [4.855, 8.537, 17.063], [1.2, 2.452, 21.09], [3.102, 9.973, 18.597], [4.615, 9.286, 14.406], [1.945, 8.129, 16.43], [8.994, 5.902, 20.963], [1.412, 2.598, 14.022], [3.138, 2.03, 15.793], [5.295, 5.847, 19.794], [0.233, 5.952, 17.276], [2.625, 5.496, 15.42], [6.868, 5.082, 17.194], [0.752, 1.864, 15.656], [5.16, 2.443, 19.64], [1.207, 6.59, 15.941], [2.416, 1.847, 12.726], [4.61, 2.758, 16.285], [1.545, 0.355, 12.609], [5.467, 8.252, 15.414], [1.156, 7.771, 19.086], [7.123, 8.928, 15.461], [4.586, 3.894, 14.702]]}, "structure_after_r2SCAN": {"cell_angstrom": [10.5, 10.5, 30.0], "elements": "Si O O O O O O O O O Si O Si O O Si Si Si O O O O Si O O O O O Si O O Si O O O Si Si O O O O O O O O Si O Si O O Si Si Si O Si Si Si Si O O Si O O Si O O O Si O O Si O O O Hf Hf Hf O O Hf Hf O O O O Hf O O O Hf O O Hf O O O Hf O O Hf Hf Hf O Hf O O O O Hf O Hf O O O Hf Hf O O O O Hf O Hf O Hf O O O O Hf O O O O O O O Hf O O O O Hf Hf O O O O O O O O O O O O O O Ge O O Ge Mo Ge Mo Ge Mo O Mo O O O", "tags": "1011111110001011000010010010010011111100010010001011111110001100110001112112111111112222111212121212212112212222211121222121221212221121112112221111111111111111111111111111", "positions_angstrom": [[6.71, 4.157, 11.362], [1.604, 3.578, 8.615], [9.064, 1.719, 9.372], [10.54, 3.426, 10.712], [7.231, 5.561, 12.055], [8.107, 9.831, 9.977], [6.606, 0.378, 12.022], [5.769, 4.644, 10.15], [5.55, 9.158, 10.421], [5.848, 6.997, 8.978], [1.526, 3.075, 7.082], [8.261, 9.441, 5.351], [9.298, 2.434, 10.773], [1.726, 1.472, 7.017], [9.693, 6.696, 11.883], [0.387, 7.75, 11.585], [8.939, 3.014, 5.997], [4.393, 4.19, 7.024], [9.164, 0.213, 7.474], [5.529, 4.785, 5.966], [4.648, 1.062, 10.441], [5.599, 0.946, 6.179], [9.341, 0.075, 5.856], [10.349, 9.157, 12.197], [7.541, 5.536, 7.535], [2.897, 3.779, 6.418], [5.848, 2.979, 12.068], [0.413, 10.182, 5.594], [8.28, 0.438, 8.794], [1.822, 7.271, 12.184], [4.138, 5.215, 8.257], [7.196, 8.347, 5.983], [1.913, 5.138, 10.745], [7.462, 8.209, 11.902], [0.658, 0.11, 10.142], [0.251, 0.147, 11.729], [1.458, 9.364, 9.454], [5.321, 6.654, 14.603], [1.435, 9.415, 7.834], [3.192, 10.084, 5.946], [8.231, 4.339, 5.294], [9.596, 1.278, 11.892], [5.116, 2.912, 7.72], [6.744, 0.899, 8.509], [8.259, 6.717, 9.813], [7.1, 5.345, 5.976], [7.702, 2.66, 7.021], [7.386, 6.855, 8.479], [2.952, 9.465, 10.075], [7.171, 6.848, 5.295], [1.539, 3.67, 10.236], [4.89, 5.847, 9.521], [5.351, 1.443, 11.877], [8.054, 3.388, 11.006], [4.41, 10.09, 9.774], [8.134, 6.786, 11.444], [6.952, 9.542, 11.119], [1.708, 10.411, 6.578], [7.702, 8.119, 7.512], [9.097, 1.572, 5.205], [4.26, 5.442, 14.333], [3.632, 5.474, 12.841], [4.488, 10.1, 8.175], [6.295, 1.896, 7.318], [0.712, 8.02, 9.992], [4.733, 2.438, 17.927], [5.653, 8.899, 6.001], [4.717, 10.113, 6.566], [10.487, 3.394, 6.508], [2.504, 2.663, 11.084], [2.822, 6.135, 11.615], [3.943, 6.617, 10.564], [5.31, 6.072, 24.681], [1.74, 6.115, 21.012], [8.581, 8.546, 17.182], [6.749, 9.575, 23.154], [8.095, 1.034, 20.029], [7.309, 2.53, 18.614], [4.149, 6.381, 20.152], [8.295, 1.966, 16.893], [2.878, 7.921, 20.615], [1.856, 4.407, 19.107], [7.802, 9.6, 20.745], [6.898, 5.978, 21.094], [2.869, 6.074, 24.63], [1.499, 2.574, 23.149], [10.561, 9.574, 24.681], [5.634, 0.825, 22.863], [9.845, 4.356, 19.021], [5.532, 9.529, 18.854], [1.779, 9.61, 21.082], [10.883, 7.824, 22.866], [0.527, 2.649, 19.271], [5.635, 7.823, 22.868], [6.392, 7.669, 19.299], [10.885, 4.325, 22.865], [1.663, 9.625, 17.758], [2.869, 2.574, 24.622], [7.687, 6.745, 16.557], [9.415, 4.322, 24.258], [6.752, 2.574, 23.159], [8.448, 4.275, 20.515], [10.561, 6.073, 24.681], [8.163, 7.65, 20.516], [5.712, 4.616, 16.872], [5.634, 4.322, 22.867], [2.91, 0.821, 22.667], [1.745, 0.388, 16.038], [1.5, 6.075, 23.155], [2.869, 9.577, 24.628], [4.162, 4.321, 24.255], [8.12, 2.576, 24.637], [8.162, 4.319, 22.674], [6.456, 1.824, 15.881], [3.152, 4.281, 20.553], [10.935, 6.09, 19.323], [8.162, 0.829, 22.674], [1.534, 0.827, 19.003], [8.161, 7.823, 22.673], [5.31, 9.573, 24.678], [4.163, 0.822, 24.252], [4.388, 9.304, 20.627], [6.749, 6.072, 23.157], [10.358, 9.239, 16.979], [4.164, 7.822, 24.256], [8.119, 9.577, 24.628], [0.531, 7.073, 14.61], [2.912, 4.325, 22.668], [5.976, 0.766, 19.726], [9.414, 7.823, 24.257], [10.563, 2.572, 24.678], [10.883, 0.823, 22.863], [7.536, 10.045, 18.011], [9.468, 2.479, 20.684], [5.31, 2.571, 24.681], [4.1, 2.365, 20.502], [9.496, 1.374, 18.422], [3.028, 0.591, 20.414], [8.12, 6.075, 24.63], [6.912, 2.739, 20.973], [9.305, 7.619, 18.884], [2.912, 7.823, 22.672], [1.499, 9.574, 23.153], [9.415, 0.823, 24.257], [9.886, 1.663, 15.477], [7.364, 5.263, 18.872], [1.126, 2.925, 17.047], [4.148, 1.342, 12.979], [8.441, 3.873, 16.49], [5.091, 4.319, 19.663], [5.331, 8.633, 16.925], [1.714, 2.609, 20.976], [3.604, 10.085, 18.48], [5.082, 9.397, 14.271], [2.435, 8.253, 16.353], [9.501, 6.055, 20.855], [1.712, 2.772, 13.978], [3.515, 2.206, 15.736], [5.809, 5.963, 19.659], [0.635, 6.107, 17.195], [2.978, 5.615, 15.361], [7.384, 5.128, 17.068], [1.149, 1.965, 15.606], [5.65, 2.564, 19.524], [1.604, 6.762, 15.869], [2.533, 1.898, 12.657], [5.03, 2.889, 16.182], [1.533, 0.484, 12.648], [5.906, 8.332, 15.27], [1.641, 7.905, 18.996], [7.584, 8.954, 15.298], [4.928, 4.012, 14.573]]}, "run_times": ["melt and quench of 2 cells with the learned potential PET-MAD, 64 runs (172 atoms): 2,213 to 8,244 s each on 4 vCPUs (AMD EPYC, Intel Xeon).", "r²SCAN relaxation, 128 runs (172 atoms): 115 to 1,035 s each on 16 vCPUs (AMD EPYC, Intel Xeon).", "HSE06 single point, 4 runs (172 atoms): 483 to 725 s each on 16 vCPUs (AMD EPYC, Intel Xeon)."]}